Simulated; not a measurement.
{"formula": "Rb3Y2US6", "space_group": "C2/m", "property": "relaxed structure and formation energy", "method": {"name": "r²SCAN+rVV10", "program": "dft", "known_error": "On compounds of Pa to Cm in our tests, with or without rVV10, it missed over 50 measured formation enthalpies by 0.07 to 0.08 eV per atom and 147 volumes by 2.2% on average. Its competing phases and elements may have used any of our builds. Put on one zero, their energies agreed within 0.13 meV per atom in nine of ten, but about one magnetic run in fifty ended in another state."}, "notes": ["A learned potential took the relaxation's first steps, and DFT finished it. No distortion of lower symmetry was looked for, except any that an order of spins or orbitals brings, so the crystal may be unstable against one.", "The values with spin–orbit coupling rest on a further run, with no atom moved and the spins started along c. All the others leave it out. With Pa to Cm we haven't tested the coupling's effect on the formation energy against measurement, and it can differ much between functionals and between programs.", "The hull is built from a list of measured and predicted phases of these elements, in the same method. Most of those were relaxed by a learned potential and then loosely by DFT, which in a few left the potential's cell as it was.", "In our tests the cohesive energies of 22 transition metals missed by 0.4 eV per atom on average, and a compound carries its elements' errors in proportion.", "In our tests the cohesive energies of Th to Cm missed by up to 1 eV per atom.", "A label such as Rb1 counts that element's sites, in the structure's order.", "The formation energy is relative to bcc Rb, hcp Y (ferromagnetic in r²SCAN+rVV10, unlike the real metal; the moments lower that metal by about 40 meV per Y atom), α-U and orthorhombic S₈.", "Our list of phases has no other structure of this formula, so none was compared.", "A partly filled 5f shell has several states in r²SCAN, and a calculation can end in one that is up to 0.1 eV per atom above the lowest, with another gap and another ranking of the magnetic orders.", "The moments on uranium are the spins alone, without the orbital moment, which opposes the spin and is usually as large or larger. The real moments on uranium, and their order, may be quite different, or they may vanish.", "Uranium has no stable isotope, so this crystal is radioactive.", "With spin–orbit coupling a gap in r²SCAN+rVV10 is usually too narrow, so it needn't be nearer the real one than the gap without.", "r²SCAN+rVV10 can choose the wrong magnetic order, or give one to a crystal that really has none."], "caution": "Some of these results are doubtful; see the notes after them.", "values": {"formation_energy_eV_per_atom": -2.034, "energy_above_hull_meV_per_atom": 4, "cohesive_energy_eV_per_atom": 5.0, "band_gap_eV": 0.12, "gap_is_direct": false, "least_direct_gap_eV": 0.16, "density_g_per_cm3": 4.33, "volume_Å3_per_atom": 27.61, "magnetic_order": "ferromagnetic", "kind_of_order_is_decided_in_this_method": false, "net_moment_μB_per_formula_unit": 3.0, "formation_energy_with_spin_orbit_eV_per_atom": -2.025, "band_gap_with_spin_orbit_eV": 0.0, "dimensions_of_bonding": 3, "is_polar": false, "nearest_neighbours_Å": {"Y–S": 2.77, "U–S": 2.83, "Rb–S": 3.28}, "neighbours": {"Rb1": "6 S (2 at 3.28 and 4 at 3.33 Å) [RbS₆ octahedron, angles 76 to 104°]", "Rb2": "6 S (2 at 3.28, 2 at 3.32 and 2 at 3.33 Å) [RbS₆ octahedron, angles 76 to 104°]", "Y": "6 S at 2.77 Å [YS₆ octahedron, angles 85 to 94°]", "U": "6 S at 2.83 Å [US₆ octahedron, angles 85 to 95°]", "S1": "2 Y at 2.77 Å, 1 U at 2.83 Å and 3 Rb (1 at 3.28 and 2 at 3.32 Å)", "S2": "2 Y at 2.77 Å, 1 U at 2.83 Å and 3 Rb (1 at 3.28 and 2 at 3.33 Å)"}, "lowest_mixture_of_other_formulas": [{"formula": "RbYS2", "space_group": "R-3m", "share_of_atoms": 0.667, "formation_energy_eV_per_atom": -2.182, "structure_is_from": "the Materials Project"}, {"formula": "RbUS2", "space_group": "R-3m", "share_of_atoms": 0.333, "formation_energy_eV_per_atom": -1.752, "structure_is_from": "Alexandria"}], "energy_above_that_mixture_meV_per_atom": 4}, "structure": {"cell": {"a": 7.088, "b": 12.277, "c": 7.973, "beta": 107.24}, "sites": [["Rb", "2a", 0, 0, 0], ["Rb", "4g", 0, 0.3341, 0], ["Y", "4h", 0, 0.1667, 0.5], ["U", "2d", 0, 0.5, 0.5], ["S", "4i", 0.2251, 0, 0.6953], ["S", "8j", 0.2352, 0.33, 0.6955]], "relaxed_in": "r²SCAN+rVV10", "before_relaxation": {"source": "a calculated one from the Alexandria database", "space_group": "C2/m", "cell": {"a": 7.095, "b": 12.298, "c": 8.051, "beta": 107.09}, "sites": [["Rb", "2a", 0, 0, 0], ["Rb", "4g", 0, 0.3323, 0], ["Y", "4h", 0, 0.1665, 0.5], ["U", "2d", 0, 0.5, 0.5], ["S", "4i", 0.2305, 0, 0.693], ["S", "8j", 0.2312, 0.333, 0.6927]]}}, "notes_on_the_results": {"notes": ["Through its 6 S, Y shares edges with 3 Y and 3 U. Through its 6 S, U shares edges with 6 Y. That count leaves out Rb.", "The magnetic order is undecided, since the lowest states are too close to rank with confidence. The spins lie 7.1 Å or more apart and hardly couple, so they would be paramagnetic at all but the lowest temperatures.", "The band gap is indirect, from a point near k = (0.34, 1, −0.22) to the zone-boundary point k = (0, 1, 0). Both edges of the gap belong to the majority spin. The least direct gap within one spin lies at the zone-boundary point k = (0, 1, 0). r²SCAN puts the filled 5f levels of uranium too high and the empty ones too low, so the real gap may be much wider than r²SCAN's. Here k is in the reciprocal axes of the conventional cell.", "With spin–orbit coupling any gap is at most 0.02 eV."]}, "run_times": {"relaxation_and_ground_state": ["The learned potential PET-OMat, first guess at the structure, which DFT may not use (12 atoms): 8 s on 4 vCPUs (AMD EPYC).", "r²SCAN+rVV10 single point, 2 runs (12 atoms): 13 s (4×4×4 k-mesh, light settings) and 42 s (30 k-points, spin-polarised) on 4 vCPUs (Intel Xeon).", "r²SCAN+rVV10 single point, 2 runs (24 atoms, 32 k-points, spin-polarised, light settings): 23 to 55 s each on 16 vCPUs.", "r²SCAN+rVV10 relaxation (12 atoms, 4×4×4 k-mesh, spin-polarised, 6 steps): 81 s on 16 vCPUs (AMD EPYC).", "r²SCAN+rVV10 single point, 8 runs (spin-polarised): from 17 s (12 atoms, 4×4×4 k-mesh, light settings) to 74 s (12 atoms, 192 k-points) on 16 vCPUs, summing to 6.1 min.", "r²SCAN+rVV10 single point with band energies, 3 runs (12 atoms, spin-polarised): from 20 s (36 k-points, bands at 16 k-points) to 65 s (160 k-points, bands at 33 k-points) on 16 vCPUs, summing to 2.2 min.", "r²SCAN+rVV10+SOC single point with band energies (12 atoms, 36 k-points, bands at 16 k-points): 59 s on 16 vCPUs (AMD EPYC).", "Together these used 3.2 vCPU-hours."]}}